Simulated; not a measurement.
{"material": "I4/mmm TaNi₂(001) on P6₄22 TaSi₂(10-10)", "family": "joints between two conductors", "design": {"substrate": "TaSi2", "film": "TaNi2", "fit": 1}, "method": "One abrupt interface between two stoichiometric slabs in vacuum, at 0 K, with the film strained to the substrate. Indices are on the axes of each space group's standard setting. Each crystal was relaxed beforehand in r²SCAN+rVV10 in VASP. The learned potential PET-MAD ranked its faces and endings, and with D3 chose the arrangement, and but for magnetic metals and some other magnets set the film's thinning and inner displacements and each slab's far face, which DFT holds as they are. r²SCAN+rVV10 in our DFT code (PAW, 480 eV, dipole correction) relaxed up to 6 Å on each side of the interface, and the same atoms of each slab alone, for up to three pairs of endings. The values are those of the pair with the highest work of separation less the cost of its two cuts, which is the potential's less what the bare slabs gain in DFT.", "check_against_measurements": {"summary": "The works were compared with published values for 30 pairs. The 6 pairs of solid elements, whose values rest on estimated surface energies, were 0.27 J/m² off (root mean square), but the 24 of a metal on a carbide, nitride or boride, mostly measured as liquid drops and then raised by 28% (the median by which the solid metals' calculated surface energies exceed their liquids' measured surface tensions), were 1.3 J/m² too high on average, and their differences hardly beat predicting none (1.15 against 1.26 J/m²). The work functions of 41 faces, nearly all of elements, were 0.31 eV off, and 0.11 eV too low on average. Works between other compounds, and the distance, are unchecked. About a fifth of the library was added after this comparison: most of its magnets, ordered alloys and semimetals, every crystal of over 24 atoms, and those with Pr, Nd or a noble gas.", "properties": {"work of separation": {"bar": "missed, with an error in a change of 1.18 J/m², against a bar of 0.45 and 1.44 for predicting no change", "least_change_taken_as_resolved": "1.45 J/m²"}, "contact potential": {"bar": "missed, with an error in a change of 0.41 eV, against a bar of 0.30 and 0.82 for predicting no change", "least_change_taken_as_resolved": "0.45 eV"}}}, "warnings": ["Nothing tests how far the two crystals would react in time, or whether this interface could be grown. Other faces, endings or oxygen contents can give very different values."], "caution": "Some of these results are doubtful; see the notes after them.", "substrate": {"formula": "TaSi2", "space_group": "P6_422", "lattice_lengths_A": [4.767, 4.767, 6.553], "face": "(10-10)", "cells_in_the_ending": 1, "outer_planes_before_relaxing": "Si₂, Si at 0.7 Å, Ta₂ at 1.4 Å, Si at 2.2 Å", "on_the_relaxed_bare_face": "each element's outermost atom lies at a depth of 0.0 Å for Si and 1.2 Å for Ta", "bare_work_function_eV": 4.47}, "film": {"formula": "TaNi2", "space_group": "I4/mmm", "lattice_lengths_A": [3.135, 3.135, 7.807], "face": "(001)", "cells_in_the_ending": 1, "outer_planes_before_relaxing": "Ni, Ta at 1.3 Å, Ni at 2.6 Å", "on_the_relaxed_bare_face": "each element's outermost atom lies at a depth of 0.0 Å for Ni and 1.2 Å for Ta", "note": "The lattice lengths are the unstrained crystal's, and the bare levels the strained film's.", "bare_work_function_eV": 5.18}, "fit": "6 cells of TaNi₂(001) on 2 of TaSi₂(10-10), with [010] along [0001], in 62.5 Å² and 108 atoms; the film is strained by +4.5% and +1.4% in the plane and −1.7% along its normal", "values": {"work_of_separation_J_per_m2": 4.63, "shortest_distance_across_A": 2.1, "contact_potential_eV": 0.71}, "standard_errors": {}, "definitions": {"work_of_separation_J_per_m2": "The energy to part the interface into two relaxed slabs, with the film still strained.", "shortest_distance_across_A": "The shortest distance between an atom of the substrate and one of the film.", "contact_potential_eV": "The film's work function less the substrate's, on the bare faces that join."}, "search": ["the learned potential PET-MAD, with D3's dispersion, relaxed 32 placings of 2 pairs of endings, and has a work of separation of 4.79 J/m² for this one", "TaSi₂ ends, before relaxing and in one cell of its face, in Si₂, Si at 0.7 Å, Ta₂ at 1.4 Å, Si at 2.2 Å", "TaNi₂ ends, before relaxing and in one cell of its face, in Ni, Ta at 1.3 Å, Ni at 2.6 Å"], "other_endings": ["in the same DFT with TaSi₂ ending in Ta, Si₂ at 0.7 Å, Si at 1.3 Å, Ta₂ at 2.1 Å, which ranks 0.27 J/m² behind: contact potential +1.35 eV and work of separation 4.37 J/m², with a bare work function of 3.84 eV for TaSi₂ and Ni–Si nearest across (its joined cell's furthest atom, of Ni, moved 1.60 Å; less sure, for a rearranged joined cell)"], "bonding": "shortest distance across 2.10 Å (Ni–Si, the film's atom first); contacts within 1.17 times their covalent radii and 0.7 Å of both atoms' shortest: Ni–Si 30.4 per nm² at 2.10–2.65 Å, Ni–Ta 4.8 per nm² at 2.60–2.93 Å, Ta–Si 11.2 per nm² at 2.68–2.99 Å", "structure": {"cell_A": [[0.0, 6.553, 0.0], [-9.534, 0.0, 0.0], [0.0, 0.0, 35.84]], "symbols": "Ta Si Si Si Ta Ta Si Si Si Ta Si Si Si Ta Ta Si Si Si Ta Si Si Si Ta Ta Si Si Si Ta Si Si Si Ta Ta Si Si Si Ta Si Si Si Ta Ta Si Si Si Ta Si Si Si Ta Ta Si Si Si Ni Ta Ni Ni Ta Ni Ni Ta Ni Ni Ta Ni Ni Ta Ni Ni Ta Ni Ni Ta Ni Ni Ta Ni Ni Ta Ni Ni Ta Ni Ni Ta Ni Ni Ta Ni Ni Ta Ni Ni Ta Ni Ni Ta Ni Ni Ta Ni Ni Ta Ni Ni Ta Ni", "substrate_atoms": 54, "positions_from_the_learned_potential_A": [[-2.38, 4.37, 6.68], [-1.28, 0.06, 6.99], [-3.47, 2.12, 6.99], [-9.53, 4.37, 7.63], [-3.57, 6.54, 8.44], [-1.2, 2.2, 8.45], [-2.38, 4.37, 9.27], [-3.54, 2.19, 9.81], [-1.23, 6.55, 9.81], [-4.77, 4.37, 10.52], [-3.52, 0.0, 11.14], [-1.25, 2.18, 11.15], [-2.38, 4.37, 11.79], [-1.19, 0.0, 12.54], [-3.58, 2.18, 12.54], [-4.77, 4.38, 13.28], [-1.15, 2.18, 13.95], [-3.63, 0.01, 13.97], [-2.38, 4.37, 14.53], [-1.1, 6.54, 15.23], [-3.67, 2.2, 15.25], [-9.5, 4.35, 15.84], [-3.57, 0.02, 16.69], [-1.22, 2.12, 16.63], [-2.26, 4.35, 17.07], [-3.58, 2.52, 17.92], [-1.11, 6.35, 17.9], [-7.15, 4.37, 6.68], [-6.05, 0.06, 6.99], [-8.24, 2.12, 6.99], [-4.77, 4.37, 7.63], [-8.33, 6.54, 8.44], [-5.97, 2.2, 8.45], [-7.15, 4.37, 9.27], [-8.3, 2.19, 9.81], [-6.0, 6.55, 9.81], [-0.0, 4.37, 10.52], [-8.28, 0.0, 11.14], [-6.02, 2.18, 11.15], [-7.15, 4.37, 11.79], [-5.96, 0.0, 12.54], [-8.34, 2.18, 12.54], [-9.53, 4.36, 13.27], [-5.89, 2.19, 13.92], [-8.4, 6.54, 13.93], [-7.14, 4.37, 14.59], [-5.91, 0.03, 15.25], [-8.41, 2.15, 15.19], [-4.78, 4.41, 15.87], [-8.3, 6.55, 16.63], [-6.01, 2.26, 16.59], [-7.2, 4.46, 17.73], [-8.38, 2.42, 17.69], [-5.9, 6.45, 17.88], [-5.78, 1.31, 29.16], [-7.37, 6.23, 27.98], [-5.77, 1.32, 26.67], [-7.36, 6.23, 25.42], [-5.77, 1.32, 24.14], [-4.22, 2.95, 22.93], [-5.87, 1.32, 21.51], [-7.36, 6.15, 20.09], [-5.42, 1.69, 19.07], [-2.6, 1.31, 29.16], [-4.19, 6.23, 27.98], [-2.6, 1.32, 26.67], [-4.19, 6.23, 25.42], [-2.59, 1.32, 24.14], [-1.03, 2.96, 22.83], [-2.58, 1.24, 21.62], [-4.29, 6.26, 20.33], [-2.47, 1.08, 19.13], [-8.96, 1.31, 29.16], [-1.01, 6.23, 27.98], [-8.95, 1.32, 26.67], [-1.01, 6.23, 25.42], [-8.95, 1.32, 24.14], [-7.28, 2.95, 22.85], [-8.84, 1.44, 21.53], [-0.9, 6.12, 20.57], [-9.24, 1.08, 19.1], [-5.78, 4.59, 29.16], [-7.37, 2.95, 27.98], [-5.77, 4.6, 26.67], [-7.36, 2.96, 25.42], [-5.77, 4.59, 24.14], [-4.24, 6.24, 22.86], [-5.84, 4.61, 21.51], [-7.31, 3.0, 20.12], [-4.95, 4.33, 18.29], [-2.6, 4.59, 29.16], [-4.19, 2.95, 27.98], [-2.6, 4.6, 26.67], [-4.19, 2.96, 25.42], [-2.59, 4.59, 24.14], [-0.93, 6.25, 22.96], [-2.6, 4.68, 21.64], [-4.06, 3.06, 20.52], [-2.58, 4.91, 19.14], [-8.96, 4.59, 29.16], [-1.01, 2.95, 27.98], [-8.95, 4.6, 26.67], [-1.01, 2.96, 25.42], [-8.95, 4.59, 24.14], [-7.42, 6.23, 22.79], [-8.84, 4.43, 21.5], [-1.02, 2.93, 20.29], [-0.04, 4.38, 18.23]], "relaxed_positions_A": [[-2.38, 4.37, 6.68], [-1.28, 0.06, 6.99], [-3.47, 2.12, 6.99], [-9.53, 4.37, 7.63], [-3.57, 6.54, 8.44], [-1.2, 2.2, 8.45], [-2.38, 4.37, 9.27], [-3.54, 2.19, 9.81], [-1.23, 6.55, 9.81], [-4.77, 4.37, 10.52], [-3.52, 0.0, 11.14], [-1.25, 2.18, 11.15], [-2.38, 4.37, 11.79], [-1.19, 0.0, 12.54], [-3.58, 2.18, 12.54], [-4.77, 4.37, 13.28], [-1.15, 2.17, 13.98], [-3.63, 0.01, 13.97], [-2.38, 4.37, 14.6], [-1.12, 6.53, 15.3], [-3.64, 2.19, 15.29], [-9.51, 4.36, 15.96], [-3.53, 0.01, 16.72], [-1.25, 2.13, 16.72], [-2.42, 4.27, 17.29], [-3.79, 2.36, 18.02], [-1.13, 6.34, 18.01], [-7.15, 4.37, 6.68], [-6.05, 0.06, 6.99], [-8.24, 2.12, 6.99], [-4.77, 4.37, 7.63], [-8.33, 6.54, 8.44], [-5.97, 2.2, 8.45], [-7.15, 4.37, 9.27], [-8.3, 2.19, 9.81], [-6.0, 6.55, 9.81], [-0.0, 4.37, 10.52], [-8.28, 0.0, 11.14], [-6.02, 2.18, 11.15], [-7.15, 4.37, 11.79], [-5.96, 0.0, 12.54], [-8.34, 2.18, 12.54], [-9.54, 4.36, 13.31], [-5.91, 2.19, 13.93], [-8.4, 6.56, 13.98], [-7.15, 4.37, 14.58], [-5.92, 0.01, 15.3], [-8.42, 2.21, 15.29], [-4.78, 4.41, 15.83], [-8.32, 6.59, 16.72], [-6.01, 2.26, 16.61], [-7.18, 4.51, 17.83], [-8.14, 2.35, 17.96], [-5.85, 6.51, 18.01], [-5.98, 1.5, 29.28], [-7.57, 6.42, 28.1], [-5.98, 1.51, 26.79], [-7.57, 6.42, 25.54], [-5.98, 1.51, 24.26], [-4.39, 3.11, 23.0], [-6.07, 1.47, 21.64], [-7.52, 6.36, 20.16], [-5.92, 1.92, 19.18], [-2.8, 1.5, 29.28], [-4.39, 6.42, 28.1], [-2.8, 1.51, 26.79], [-4.39, 6.42, 25.54], [-2.8, 1.51, 24.26], [-1.26, 3.12, 22.96], [-2.8, 1.43, 21.7], [-4.48, 6.46, 20.37], [-2.5, 1.15, 19.23], [-9.16, 1.5, 29.28], [-1.21, 6.42, 28.1], [-9.16, 1.51, 26.79], [-1.21, 6.42, 25.54], [-9.16, 1.51, 24.26], [-7.48, 3.15, 23.0], [-9.04, 1.64, 21.67], [-0.99, 6.28, 20.7], [-9.54, 1.38, 19.18], [-5.98, 4.78, 29.28], [-7.57, 3.14, 28.1], [-5.98, 4.78, 26.79], [-7.57, 3.14, 25.54], [-5.98, 4.78, 24.26], [-4.41, 6.46, 22.97], [-5.95, 4.84, 21.66], [-7.53, 3.3, 20.4], [-4.85, 4.39, 18.18], [-2.8, 4.78, 29.28], [-4.39, 3.14, 28.1], [-2.8, 4.78, 26.79], [-4.39, 3.14, 25.54], [-2.8, 4.78, 24.26], [-1.19, 6.45, 23.07], [-2.84, 4.86, 21.76], [-4.29, 3.21, 20.55], [-2.66, 5.08, 19.31], [-9.16, 4.78, 29.28], [-1.21, 3.14, 28.1], [-9.16, 4.78, 26.79], [-1.21, 3.14, 25.54], [-9.16, 4.78, 24.26], [-7.63, 6.39, 22.9], [-9.1, 4.61, 21.72], [-1.27, 3.1, 20.44], [-0.01, 4.37, 18.36]], "largest_force_eV_per_A": 0.064}, "notes_on_the_results": {"warnings": ["The joined cell has rearranged, moving an atom of Ni in TaNi₂ by 1.5 Å, and another search could end elsewhere."]}, "run_times": ["structure search with the learned potential PET-MAD and D3 (108 atoms): 197 s on 16 vCPUs (AMD EPYC).", "r²SCAN+rVV10 relaxation of a slab in our DFT code, 5 runs (54 to 108 atoms): 64 to 1,338 s each on 16 vCPUs (AMD EPYC, Intel Xeon).", "r²SCAN+rVV10 single point of a slab in our DFT code, 5 runs (54 to 108 atoms): 38 to 271 s each on 16 vCPUs (AMD EPYC)."]}